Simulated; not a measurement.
{"formula": "MgNi(OH)2Cl2", "space_group": "P3m1", "property": "magnetic ground state among collinear orders", "method": {"name": "r²SCAN+U+rVV10 (U = 2.4 eV on Ni)", "program": "dft", "known_error": "On oxides and halides with a U in our tests, it told rightly whether a magnet has a net moment or is an antiferromagnet in 158 of 184, missed measured ordered moments by 0.3 μB on average, and gave an order to 10 of 11 that really have none. Its competing phases and elements may have used any of our builds. Put on one zero, their energies agreed within 0.13 meV per atom in nine of ten, but about one magnetic run in fifty ended in another state."}, "notes": ["The moments are spins alone, and a site's is that within a sphere whose radius is about 0.4 of its atom's shortest bond.", "A label such as O2 counts that element's sites, in the structure's order.", "In our tests on oxides of divalent Mn or Ni, the gap in r²SCAN with a U was mostly too narrow, by up to 1.8 eV."], "caution": "Some of these results are doubtful; see the notes after them.", "structure": {"cell": {"a": 3.317, "c": 10.347}, "sites": [["Mg", "1a", 0, 0, 0], ["Ni", "1b", "1/3", "2/3", 0.4943], ["O", "1c", "2/3", "1/3", 0.0786], ["O", "1c", "2/3", "1/3", 0.5751], ["H", "1c", "2/3", "1/3", 0.1721], ["H", "1c", "2/3", "1/3", 0.6687], ["Cl", "1a", 0, 0, 0.3495], ["Cl", "1b", "1/3", "2/3", 0.843]], "relaxed_in": "r²SCAN+U+rVV10 (U = 2.4 eV on Ni)", "starting_structure": "a calculated one from the Open Quantum Materials Database"}, "values": {"magnetic_order": "ferromagnetic", "kind_of_order_is_decided_in_this_method": false, "net_moment_μB_per_formula_unit": 2.0, "magnetisation_T": 0.24, "site_moments_μB": {"Ni": 1.69, "O2": 0.06, "Cl1": 0.11}, "list_of_orders": [{"order": "parallel spins", "energy_meV_per_magnetic_atom": 0}, {"order": "spins opposed in none of the Ni–Ni pairs at 3.32 Å, none at 5.74 Å and all at 10.35 Å", "energy_meV_per_magnetic_atom": 0.0}, {"order": "spins opposed in 1/3 of the Ni–Ni pairs at 3.32 Å, 2/3 at 5.74 Å and none at 10.35 Å", "energy_meV_per_magnetic_atom": 0.2}, {"order": "spins opposed in 2/3 of the Ni–Ni pairs at 3.32 Å, 1/3 at 5.74 Å and none at 10.35 Å", "energy_meV_per_magnetic_atom": 1.9}]}, "ground_state": {"method": "r²SCAN+U+rVV10", "program": "dft", "energy_above_hull_meV_per_atom": 40}, "notes_on_the_results": {"notes": ["By their coarse meshes of k-points, the list's energies can be several meV off.", "The magnetic order is undecided, since the lowest states are too close to rank with confidence. One of them has opposed spins and no net moment, and the values are for another.", "This is the lowest state found from seven collinear starts. The list's distances and energies, per Ni, are from rougher runs with fewer k-points, on the structure relaxed from parallel spins. With the full k-points, and relaxed only where that promised a gain, the best other state lies within 0.1 meV per Ni of it. In the rougher runs, an opposed order at +1.9 meV per Ni has a gap in r²SCAN+U+rVV10 that is 0.29 eV wider than parallel spins'. The list leaves out further states, from +4.0 up."]}}